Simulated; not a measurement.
{"formula": "GaGeO3", "space_group": "P-31m", "property": "lattice thermal conductivity", "of": {"temperature_K": 600}, "method": {"name": "the phonons' Boltzmann equation with three-phonon, four-phonon and isotope scattering, and wave-like tunnelling between branches, on forces from r²SCAN", "program": "The DFT code, phono3py 4.13 and FourPhonon 1.3, with our own scripts for the force constants", "known_error": "In our test of r²SCAN near 300 K on 44 crystals that are bonded in three dimensions, it lay typically 13% above single crystals' measured values and 50% above polycrystals', and one in ten was off by a factor of 2."}, "notes": ["The crystal is taken as perfectly ordered, and any mixing of its elements on one kind of site, as in a solid solution, would usually lower the conductivity, and greatly if their masses differ widely.", "The conductivity is a mean over directions, for the perfect lattice as it is at 0 K, whether or not that survives to this temperature.", "The force constants were fitted to the forces in 96 randomly displaced supercells, with Born charges found by perturbation theory with r²SCAN.", "The strongest bonds set the cubic forces' share, which says little of a loosely held atom.", "The carriers' medians are weighted by the heat that each mode carries, and that of the free path needn't be the product of the other two. These medians follow whichever modes still carry the heat, so more scattering can raise them.", "Branches are counted from the lowest at each wavevector.", "The phonons' mesh has 1,089 wavevectors, and a listed mode's share of the heat is that of all its equivalent wavevectors together. The modes nearest Γ also stand for the longer waves that the mesh misses, so their shares, and those of the lowest frequencies, depend on the mesh.", "Tunnelling between branches is in the conductivity, and is left out of the shares of the heat and of the medians.", "The grains' walls are taken to scatter every phonon. The values by axis within one grain have the bulk crystal's tunnelling.", "Wavevectors q are in the reciprocal axes of the conventional cell.", "The remaining notes are on the crystal's structure and ground state.", "The gap in r²SCAN is typically 20 to 30% too narrow, by our tests."], "values": {"conductivity_W_per_m_K": 12, "conductivity_by_axis_W_per_m_K": {"a": 13, "b": 13, "c": 8.7}, "isotopically_pure_conductivity_W_per_m_K": 12, "conductivity_in_100_nm_grains_W_per_m_K": 6.5, "conductivity_by_axis_within_one_100_nm_grain_W_per_m_K": {"a": 7.9, "b": 7.9, "c": 3.6}, "frequency_below_which_heat_is_carried_in_100_nm_grains_cm-1": {"50%": 91, "90%": 215}, "percent_of_heat_by_the_lowest_three_branches_in_100_nm_grains": 79, "lattice_thermal_diffusivity_mm2_per_s": 3.8, "isochoric_heat_capacity_MJ_per_m3_K": 3.05, "heat_carriers": {"median_free_path_nm": 75, "median_speed_km_per_s": 3.9, "median_lifetime_ps": 16, "percent_of_heat_capacity_that_carries_half_the_heat": 0.56}, "frequency_below_which_heat_is_carried_cm-1": {"50%": 64, "90%": 163}, "percent_of_heat_by_frequency_cm-1": {"0 to 25": 8, "25 to 50": 24, "50 to 75": 25, "75 to 100": 17, "100 to 125": 9, "125 to 150": 5, "150 to 175": 3, "175 to 200": 2, "200 to 225": 2, "over 225": 4}, "percent_of_heat_by_branch": {"1": 30, "2": 31, "3": 27, "4": 3, "5": 1, "6": 1, "7 to 30": 7}, "modes_that_carry_the_most_heat": [{"branch": 2, "at": "q = (1/11, 0, 1/9)", "equivalent_wavevectors": 12, "frequency_cm-1": 36, "speed_km_per_s": 3.9, "lifetime_ps": 80, "percent_of_heat": 6.2}, {"branch": 3, "at": "q = (1/11, 0, 1/9)", "equivalent_wavevectors": 12, "frequency_cm-1": 60, "speed_km_per_s": 6.6, "lifetime_ps": 22, "percent_of_heat": 4.8}, {"branch": 3, "at": "q = (1/11, 0, 0)", "equivalent_wavevectors": 6, "frequency_cm-1": 53, "speed_km_per_s": 7.4, "lifetime_ps": 28, "percent_of_heat": 4.5}, {"branch": 1, "at": "q = (1/11, 0, 0)", "equivalent_wavevectors": 6, "frequency_cm-1": 19, "speed_km_per_s": 2.8, "lifetime_ps": 170, "percent_of_heat": 4.0}, {"branch": 1, "at": "q = (1/11, 0, 1/9)", "equivalent_wavevectors": 12, "frequency_cm-1": 34, "speed_km_per_s": 4.3, "lifetime_ps": 41, "percent_of_heat": 3.9}, {"branch": 2, "at": "q = (1/11, 0, 0)", "equivalent_wavevectors": 6, "frequency_cm-1": 31, "speed_km_per_s": 4.4, "lifetime_ps": 55, "percent_of_heat": 3.2}, {"branch": 3, "at": "q = (0, 0, 1/9)", "equivalent_wavevectors": 2, "frequency_cm-1": 38, "speed_km_per_s": 5.9, "lifetime_ps": 89, "percent_of_heat": 3.0}, {"branch": 1, "at": "q = (0, 0, 1/9)", "equivalent_wavevectors": 2, "frequency_cm-1": 17, "speed_km_per_s": 2.6, "lifetime_ps": 350, "percent_of_heat": 2.2}], "heat_capacity_weighted_anharmonic_linewidth_percent_of_frequency": 3.0, "cubic_forces_at_classical_thermal_displacements_percent_of_harmonic": 20, "four_phonon_percent_of_heat_carrying_phonons_scattering": 6, "tunnelling_percent_of_conductivity": 4}, "structure": {"cell": {"a": 4.956, "c": 5.845}, "sites": [["Ga", "2c", "1/3", "2/3", 0], ["Ge", "2e", 0, 0, 0.2933], ["O", "6k", 0.3378, 0, 0.1868]], "relaxed_in": "r²SCAN", "starting_structure": "a calculated one from the Alexandria database"}, "ground_state": {"method": "r²SCAN", "program": "dft", "energy_above_hull_meV_per_atom": 44, "magnetic_order": "none"}, "notes_on_the_results": {"notes": ["The conductivity would be 6% higher without four-phonon scattering, and 1% lower in the relaxation-time approximation.", "Our own correction for the longest sound waves, which phono3py's mesh samples poorly, gives 14% of the conductivity.", "Tunnelling isn't calculated again for the mean values without four-phonon scattering, with one isotope of each element and in grains, but is held at 0.46 W/(m K).", "By the fitted force constants, the lowest optical mode at Γ is 144 cm⁻¹, moving the atoms mostly along c, with 96% of its kinetic energy on Ga; and the lowest mode of the waves that double the cell, at A, is 51 cm⁻¹, moving the atoms mostly perpendicular to c, with 40% of its kinetic energy on Ga, 34% on Ge and 27% on O.", "A separate calculation of its harmonic spectrum, by frozen waves, found no imaginary mode at its own wavevectors."]}, "run_times": {"this_property": ["Drawing of randomly displaced supercells: 2 s on 4 vCPUs (AMD EPYC).", "r²SCAN single point, 96 runs: from 6 s (30 atoms, 12 k-points) to 56 s (50 atoms, 9 k-points) on 4 vCPUs, summing to 27 min.", "r²SCAN single point, 4 runs (50 atoms, 12 k-points): 8 to 25 s each on 16 vCPUs, summing to 64 s.", "r²SCAN DFPT permittivity and Born charges with their ground state (10 atoms, 81 k-points, further k-points of its own for the field's response): 28 s on 4 vCPUs (Intel Xeon 6975P-C).", "phono3py and FourPhonon, phonon Boltzmann transport with three-phonon scattering and randomly sampled four-phonon processes, after a fit of force constants to given forces (10 atoms, 1,089 three-phonon q-points): 8.1 min on 16 vCPUs (AMD EPYC).", "Together these used 4.2 vCPU-hours."]}}